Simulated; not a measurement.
{"formula": "KPF6", "space_group": "R-3", "property": "Seebeck coefficient against doping and temperature", "of": {"carriers": "electrons"}, "method": {"name": "Boltzmann equation at a constant relaxation time, on r²SCAN's bands with spin–orbit coupling", "program": "The DFT code and BoltzTraP2 26.3.1", "known_error": "In our only tests with gaps over 1 eV in r²SCAN, on three oxides and TiCoSb, whose gaps reach 2.2 eV, it fell short of all 14 measured coefficients, typically by a third."}, "notes": ["BoltzTraP2 interpolated the bands from 109 k-points that symmetry leaves distinct, and misses further points near the edges by about 1 meV.", "Each mass is that of one parabolic band with as many electrons and the same conductivity or Seebeck coefficient.", "The values without an axis are for grains of all orientations side by side.", "While one sign of carrier conducts, the coefficient depends on how the relaxation time changes with energy, and not on its length. The second set of values has scattering in proportion to the density of states, which in doped crystals missed measurements by more, nearly always falling short, and sometimes had the wrong sign.", "The highest power factor is sought among the dopings of 10¹⁷ to 10²¹ per cm³ that give the coefficient the carriers' own sign, and leave the Fermi level within 0.5 eV of the gap.", "Doping only moves the Fermi level in the static crystal's bands, which is crude at 10²¹ per cm³. Phonon drag and polarons are left out, and whether the crystal can be so doped or so heated isn't calculated.", "The remaining notes are on the crystal's structure and ground state.", "The gap of a halide in r²SCAN is typically 25 to 35% too narrow, by our tests."], "caution": "Some of these results are doubtful; see the notes after them.", "values": {"net_doping_per_cm3": [1e+18, 1e+19, 1e+20, 1e+21], "seebeck_coefficient_microvolt_per_K": {"300 K": [-429, -237, -82, null], "600 K": [-519, -323, -143, null], "900 K": [-572, -375, -187, null]}, "seebeck_coefficient_with_scattering_by_density_of_states_microvolt_per_K": {"300 K": [-380, -193, -56, null], "600 K": [-472, -277, -106, null], "900 K": [-524, -327, -145, null]}, "seebeck_coefficient_by_axis_microvolt_per_K": {"a": {"300 K": [-429, -237, -82, null], "600 K": [-519, -323, -143, null], "900 K": [-572, -375, -187, null]}, "c": {"300 K": [-429, -237, -82, null], "600 K": [-519, -323, -143, null], "900 K": [-572, -375, -188, null]}}, "conductivity_over_relaxation_time_1e18_per_ohm_m_s": {"300 K": [0.046, 0.46, 4.5, null], "600 K": [0.045, 0.45, 4.4, null], "900 K": [0.044, 0.44, 4.3, null]}, "conductivity_over_relaxation_time_by_axis_1e18_per_ohm_m_s": {"a": {"300 K": [0.046, 0.46, 4.5, null], "600 K": [0.045, 0.45, 4.4, null], "900 K": [0.044, 0.44, 4.4, null]}, "c": {"300 K": [0.045, 0.45, 4.4, null], "600 K": [0.044, 0.44, 4.4, null], "900 K": [0.043, 0.43, 4.3, null]}}, "fermi_level_above_the_conduction_band_bottom_eV": {"300 K": [-0.06, 0.0, 0.12, null], "600 K": [-0.18, -0.06, 0.1, null], "900 K": [-0.32, -0.14, 0.08, null]}, "conductivity_mass_in_electron_masses": {"300 K": [0.61, 0.62, 0.63, null], "600 K": [0.63, 0.63, 0.64, null], "900 K": [0.64, 0.64, 0.65, null]}, "seebeck_mass_in_electron_masses": {"300 K": [0.61, 0.61, 0.61, null], "600 K": [0.61, 0.61, 0.62, null], "900 K": [0.61, 0.61, 0.62, null]}, "highest_power_factor_over_relaxation_time_1e10_W_per_m_K2_s": {"300 K": 3.3, "600 K": 9.1, "900 K": 16}, "doping_at_that_power_factor_per_cm3": {"300 K": 4e+19, "600 K": 1e+20, "900 K": 2e+20}, "seebeck_coefficient_at_that_power_factor_microvolt_per_K": {"300 K": -129, "600 K": -133, "900 K": -136}, "gap_of_these_bands_eV": 8.61}, "structure": {"cell": {"a": 7.142, "c": 7.031}, "sites": [["K", "3a", 0, 0, 0], ["P", "3b", 0, 0, 0.5], ["F", "18f", 0.0707, 0.2092, 0.6337]], "relaxed_in": "r²SCAN", "starting_structure": "a calculated one from the Materials Project"}, "ground_state": {"method": "r²SCAN", "program": "dft", "energy_above_hull_meV_per_atom": 0, "magnetic_order": "none"}, "notes_on_the_results": {"notes": ["The bands have a gap of 8.61 eV, against a gap of 8.61 eV without spin–orbit coupling.", "Within 0.3 eV of their bottom, the conduction bands have minima at Γ (one valley).", "A null Seebeck coefficient at one doping is where the Fermi level would lie over 0.5 eV beyond the gap, which wasn't calculated."]}, "run_times": {"this_property": ["r²SCAN+SOC single point with band energies, 2 runs (8 atoms, 100 k-points): 4 s (bands at 52 k-points) and 6 s (bands at 78 k-points) on 16 vCPUs.", "r²SCAN+SOC single point with band energies (8 atoms, 100 k-points, bands at 3 k-points): 12 s on 4 vCPUs (Intel Xeon).", "BoltzTraP2, band interpolation and Boltzmann transport (8 atoms, 7 bands, 109 irreducible k-points): 9 s on 4 vCPUs (AMD EPYC).", "BoltzTraP2, band interpolation and search for valleys (8 atoms, 7 bands, 109 irreducible k-points): 3 s on 4 vCPUs (AMD EPYC).", "Together these used 4.3 vCPU-minutes."]}}